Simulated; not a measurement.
{"formula": "NaNiO2", "space_group": "C2/m", "property": "the elastic constants, and the bulk, shear and Young's moduli, in a hybrid", "method": {"name": "small strains in a hybrid, starting from the crystal as relaxed in B3LYP", "program": "dft", "run_in": "B3LYP", "as_run": ["The DFT code strained the relaxed crystal in B3LYP. Its stresses aren't corrected for its coarse k-mesh, since we make no such correction for a magnetic insulator."], "by_quantity": ["bulk modulus: B3LYP, Hill's mean"], "in_general": "The crystal is strained slightly along each independent direction, in the hybrid that relaxed it and its own magnetic order. Each cell's atoms are relaxed on a coarse k-mesh, and r²SCAN's change of stress on a fine one corrects for that, except in a magnetic or correlated insulator, or where a strain nearly closes r²SCAN's gap. The moduli are Hill's means at 0 K. The DFT code relaxes the crystal and each strained cell's atoms, and gives the stresses. Our own scripts combine them and fit the constants."}, "notes": ["The DFT code strained the relaxed crystal in B3LYP. Its stresses aren't corrected for its coarse k-mesh, since we make no such correction for a magnetic insulator."], "values": {"bulk_modulus_in_GPa": 120, "shear_modulus_in_GPa": 79, "Young's_modulus_in_GPa": 195}, "structure": {"cell": {"a": 5.417, "b": 2.833, "c": 5.632, "beta": 111.38}, "sites": [["Na", "2a", 0, 0, 0], ["Ni", "2d", 0, 0.5, 0.5], ["O", "4i", 0.2102, 0, 0.6959]], "relaxed_in": "B3LYP", "starting_structure": "a measured one from the Crystallography Open Database"}, "notes_on_the_results": {"notes": ["Elastic constants in GPa (atoms relaxed under strains of about 1%, x along a and y in the plane of a and b): C₁₁ = 195, C₁₂ = 69.7, C₁₃ = 49.5, C₂₂ = 354, C₂₃ = 62.8, C₃₃ = 212, C₄₄ = 64.3, C₅₅ = 63.9, C₆₆ = 92.4, C₁₅ = 8.2, C₂₅ = 16.8, C₃₅ = 11.4, C₄₆ = 17.8.", "A polycrystal, by Hill's mean: bulk modulus 120 GPa, shear modulus 79.2 GPa, Young's modulus 195 GPa, Poisson's ratio 0.23."]}, "run_times": {"this_calculation": ["B3LYP relaxation in a fixed cell for the elastic constants, 9 runs (4 atoms, 192 k-points, spin-polarised): from 8 s (1 step) to 51 s (3 steps) on 16 vCPUs, summing to 3.3 min."]}}